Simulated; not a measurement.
{"formula": "La2Zr2O7", "space_group": "Fd-3m", "property": "point defect", "of": {"defect": "interstitial La"}, "method": {"name": "HSE06 supercell at one k-point, with the atoms held where r²SCAN left them after a search in PBEsol, and corrected for its size", "program": "VASP 6.6.1, with our DFT code for the band gap and the permittivities, and pydefect 0.10.1 for the correction", "known_error": "This sort of defect wasn't checked systematically, but donors' levels deeper than 0.1 eV were 0.3 eV from measured ones on average, and anion vacancies' 0.5 eV."}, "notes": ["Where La has a partly filled d or f shell, its levels are less sure, since its structures and spins are r²SCAN's, and a hybrid too can misplace such a shell.", "Only its likeliest places were calculated, so a lower one may have been missed. Only the nearest neighbours are listed, so longer bonds may be left out.", "The remaining notes are on the crystal's structure and ground state.", "The gap in r²SCAN is typically 20 to 30% too narrow, by our tests."], "caution": "Some of these results are doubtful; see the notes after them.", "structure": {"origin_choice": 2, "cell": {"a": 10.814}, "sites": [["La", "16c", 0, 0, 0], ["Zr", "16d", 0.5, 0.5, 0.5], ["O", "8a", 0.125, 0.125, 0.125], ["O", "48f", 0.4184, 0.125, 0.125]], "relaxed_in": "r²SCAN", "starting_structure": "a measured one from the Crystallography Open Database"}, "values": {"host_band_gap_eV": 5.6, "stable_charges": null, "transition_levels": [{"charges": "+3/+1", "above_valence_band_eV": 4.41, "below_conduction_band_eV": 1.19}, {"charges": "+1/-1", "above_valence_band_eV": null, "below_conduction_band_eV": null}, {"charges": "-1/-3", "above_valence_band_eV": null, "below_conduction_band_eV": null}]}, "ground_state": {"method": "r²SCAN", "program": "our DFT code", "energy_above_hull_meV_per_atom": 0, "magnetic_order": "none"}, "notes_on_the_results": {"notes": ["Charges from +3 to −3 were calculated, in a supercell of 88 atoms whose images lie 10.8 Å apart. There, at one mean-value k-point, away from Γ, VASP relaxed 20 defect structures with PBEsol, and then, with r²SCAN, the best at each charge that the defect held. A relaxation stops, often at its first step in the second functional, once it is predicted to gain under 4 meV more in the first or 8 meV in the second, and that gain is counted. One that runs out of steps may have up to 50 meV left. The size correction (after Kumagai and Oba) uses a static permittivity of 30.", "VASP then ran HSE06 on seven of the defect's structures and on the perfect cell, with the atoms held. Those are the states that were stable in r²SCAN or might become so, and the hybrid hasn't tested any other charge. The valence-band top is the perfect cell's highest level, moved by r²SCAN's step from its k-point to the true top, and the gap of 5.6 eV is HSE06's by our DFT code.", "The study in r²SCAN has these doubts. At a charge of −1, but for the move of the conduction-band bottom to HSE06's, electrons are bound hardly more deeply than in the perfect crystal, if at all, and may lie on the host. So that charge isn't counted. Whether a charge more negative than +1 is stable isn't known, since that turns on an energy that this method can't give. The hybrid ran only on its structures, so a level beside a charge of −1 isn't settled here either.", "As the Fermi level rises through the gap, the defect's charge seems to go from +3 to +1, then −1, then −3. (+3/+1) lies 4.41 eV above the valence-band top and 1.19 eV below the conduction-band bottom. It takes more than one electron at once (negative U), and there the charge +2 lies 0.25 eV higher. (+1/−1) isn't settled, and came out 4.62 eV above the valence-band top and 0.98 eV below the conduction-band bottom. It takes more than one electron at once (negative U), and there the charge 0 lies 0.24 eV higher. (−1/−3) isn't settled, and came out 4.70 eV above the valence-band top and 0.91 eV below the conduction-band bottom. It takes more than one electron at once (negative U), and there the charge −2 lies 0.23 eV higher.", "Counting from the valence-band top, the study from r²SCAN's energies, in the same gap, has (+3/+1) at 4.32 eV; (+1/−1) at 4.52 eV; (−1/−3) at 4.57 eV. Not all of that study's levels are settled.", "At a charge of +3, it has 7 O at 2.31 to 2.51 Å. At a charge of +1, it has 7 O at 2.28 to 2.52 Å. At a charge of −1, it has 7 O at 2.25 to 2.52 Å. At a charge of −3, it has 6 O at 2.29 to 2.47 Å.", "HSE06 often makes so wide a gap too narrow, by a few tenths of an eV or, in the widest, by over 2 eV, so levels may lie further from one edge or both than is given, and one just inside the true gap may be missed.", "The remaining notes are on the crystal's structure and ground state.", "Learned potentials relaxed some other structures of this formula and put them higher, and DFT didn't calculate them, so one may still be lower."]}, "run_times": {"this_property": ["Our DFT code, r²SCAN single point (22 atoms, 3×3×3 k-mesh): 5 s on 4 vCPUs (AMD EPYC).", "Our DFT code, HSE06 single point (22 atoms, 16 k-points): 23 s on 16 vCPUs (AMD EPYC).", "Our DFT code, r²SCAN single point with band energies (22 atoms, 4×4×4 k-mesh, bands at 4 k-points): 12 s on 4 vCPUs (AMD EPYC).", "Our DFT code, r²SCAN DFPT Γ-point phonons, permittivity and Born charges with their ground state (22 atoms, 3×3×3 k-mesh, further k-points of its own for the field's response): 35 s on 16 vCPUs (AMD EPYC).", "pydefect, finite-size charge corrections, 29 runs: 2 to 6 s each on 4 vCPUs, summing to 84 s.", "Its runs, timed or not, include those on the perfect crystal, and the semilocal search for the defect's structures."]}}